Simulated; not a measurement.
{"formula": "Na5SnP3", "space_group": "P2_1/c", "property": "lattice thermal conductivity", "of": {"temperature_K": 300}, "method": {"name": "the phonons' Boltzmann equation with three-phonon, four-phonon and isotope scattering, and wave-like tunnelling between branches, on forces from r²SCAN", "program": "The DFT code, phono3py 4.13 and FourPhonon 1.3, with our own scripts for the force constants", "known_error": "In our test of r²SCAN near 300 K on 7 crystals with such strongly damped phonons, it was typically a factor of 1.4 from the measured value, and mostly too low."}, "notes": ["The conductivity is a mean over directions, for the perfect lattice as it is at 0 K, whether or not that survives to this temperature.", "The force constants were fitted to the forces in 70 randomly displaced supercells, with Born charges found by perturbation theory with r²SCAN.", "The strongest bonds set the cubic forces' share, which says little of a loosely held atom.", "The carriers' medians are weighted by the heat that each mode carries, and that of the free path needn't be the product of the other two. These medians follow whichever modes still carry the heat, so more scattering can raise them.", "Branches are counted from the lowest at each wavevector.", "The phonons' mesh has 147 wavevectors, and a listed mode's share of the heat is that of all its equivalent wavevectors together. The modes nearest Γ also stand for the longer waves that the mesh misses, so their shares, and those of the lowest frequencies, depend on the mesh. The four-phonon rates are sampled at random, so the lifetime and share of a mode that is scattered mostly that way can be far off.", "Tunnelling between branches is in the conductivity, and is left out of the shares of the heat and of the medians.", "An element's sites are numbered in the order in which the structure lists them.", "Wavevectors q are in the reciprocal axes of the conventional cell.", "The values leave out spin–orbit coupling.", "The remaining notes are on the crystal's structure and ground state.", "The gap in r²SCAN is typically 20 to 30% too narrow, by our tests."], "caution": "Some of these results are doubtful; see the notes after them.", "structure": {"cell": {"a": 8.275, "b": 7.417, "c": 15.613, "beta": 121.54}, "sites": [["Na", "4e", 0.0037, 0.1611, 0.0817], ["Na", "4e", 0.092, 0.0028, 0.761], ["Na", "4e", 0.2545, 0.5202, 0.0887], ["Na", "4e", 0.3158, 0.6437, 0.7426], ["Na", "4e", 0.41, 0.0383, 0.0883], ["Sn", "4e", 0.3374, 0.1468, 0.4105], ["P", "4e", 0.0604, 0.2334, 0.9175], ["P", "4e", 0.3368, 0.703, 0.9295], ["P", "4e", 0.3597, 0.2441, 0.2633]], "relaxed_in": "r²SCAN", "starting_structure": "a measured one from the Crystallography Open Database"}, "values": {"conductivity_W_per_m_K": 0.79, "conductivity_by_axis_W_per_m_K": {"a": 0.93, "b": 0.75, "c": 0.72}, "principal_conductivities_W_per_m_K": [0.68, 0.75, 0.94], "isotopically_pure_conductivity_W_per_m_K": 0.79, "conductivity_in_100_nm_grains_W_per_m_K": 0.73, "conductivity_by_axis_within_one_100_nm_grain_W_per_m_K": {"a": 0.85, "b": 0.69, "c": 0.67}, "frequency_below_which_heat_is_carried_in_100_nm_grains_cm-1": {"50%": 42, "90%": 165}, "percent_of_heat_by_the_lowest_three_branches_in_100_nm_grains": 63, "lattice_thermal_diffusivity_mm2_per_s": 0.46, "isochoric_heat_capacity_MJ_per_m3_K": 1.72, "heat_carriers": {"median_free_path_nm": 8.4, "median_speed_km_per_s": 2.4, "median_lifetime_ps": 3.4, "percent_of_heat_capacity_that_carries_half_the_heat": 0.55}, "frequency_below_which_heat_is_carried_cm-1": {"50%": 37, "90%": 156}, "percent_of_heat_by_frequency_cm-1": {"0 to 25": 23, "25 to 50": 44, "50 to 75": 11, "75 to 100": 4, "100 to 125": 3, "125 to 150": 4, "150 to 175": 4, "175 to 200": 2, "200 to 225": 1, "over 225": 4}, "percent_of_heat_by_branch": {"1": 22, "2": 25, "3": 20, "4": 4, "5": 4, "6": 1, "7 to 108": 23}, "modes_that_carry_the_most_heat": [{"branch": 3, "at": "q = (1/7, 0, 0)", "equivalent_wavevectors": 2, "frequency_cm-1": 32, "speed_km_per_s": 4.5, "lifetime_ps": 9.7, "percent_of_heat": 5.1}, {"branch": 2, "at": "q = (0, 1/7, 0)", "equivalent_wavevectors": 2, "frequency_cm-1": 18, "speed_km_per_s": 2.7, "lifetime_ps": 19, "percent_of_heat": 3.6}, {"branch": 1, "at": "q = (1/7, 0, 0)", "equivalent_wavevectors": 2, "frequency_cm-1": 18, "speed_km_per_s": 2.7, "lifetime_ps": 20, "percent_of_heat": 3.6}, {"branch": 2, "at": "q = (1/7, 0, 0)", "equivalent_wavevectors": 2, "frequency_cm-1": 19, "speed_km_per_s": 2.7, "lifetime_ps": 16, "percent_of_heat": 3.0}, {"branch": 3, "at": "q = (0, 1/7, 0)", "equivalent_wavevectors": 2, "frequency_cm-1": 26, "speed_km_per_s": 4.0, "lifetime_ps": 6.9, "percent_of_heat": 2.7}, {"branch": 3, "at": "q = (1/7, 1/7, 0)", "equivalent_wavevectors": 4, "frequency_cm-1": 42, "speed_km_per_s": 4.1, "lifetime_ps": 3.4, "percent_of_heat": 2.6}, {"branch": 3, "at": "q = (0, 0, 1/3)", "equivalent_wavevectors": 2, "frequency_cm-1": 37, "speed_km_per_s": 3.8, "lifetime_ps": 5.9, "percent_of_heat": 2.5}, {"branch": 3, "at": "q = (1/7, 0, −1/3)", "equivalent_wavevectors": 2, "frequency_cm-1": 35, "speed_km_per_s": 4.4, "lifetime_ps": 3.9, "percent_of_heat": 2.2}], "heat_capacity_weighted_anharmonic_linewidth_percent_of_frequency": 4.3, "cubic_forces_at_classical_thermal_displacements_percent_of_harmonic": 24, "four_phonon_percent_of_heat_carrying_phonons_scattering": 19, "tunnelling_percent_of_conductivity": 41}, "ground_state": {"method": "r²SCAN", "program": "dft", "energy_above_hull_meV_per_atom": 0, "magnetic_order": "none"}, "notes_on_the_results": {"notes": ["The direction of the lowest principal value lies 10° from the normal to a and b.", "The conductivity would be 17% higher without four-phonon scattering, and unchanged in the relaxation-time approximation.", "Our own correction for the longest sound waves, which phono3py's mesh samples poorly, gives 11% of the conductivity.", "The grains' walls are taken to scatter every phonon. The conductivity in grains includes 0.33 W/(m K) of tunnelling, which was calculated again with the walls' scattering added to the modes' widths. The values by axis within one grain include tunnelling.", "Tunnelling isn't calculated again for the mean values without four-phonon scattering and with one isotope of each element, but is held at 0.33 W/(m K).", "By the fitted force constants, the lowest optical mode at Γ is 55 cm⁻¹, with 42% of its kinetic energy on Sn, 34% on Na (21% on Na5) and 24% on P; and the lowest mode of the waves that double the cell, at q = (0, 0, 1/2), is 29 cm⁻¹, with 36% of its kinetic energy on Sn, 36% on Na and 28% on P. Under 40 cm⁻¹ the fit can be off by tens of cm⁻¹, and can hide a weak instability. A mode can be low because its atoms are heavy, so these shares needn't show which atom is held most loosely.", "At 300 K its phonons are strongly damped. Heat then also shifts their frequencies, which is left out, and can change the value by a third or more.", "A separate calculation of its harmonic spectrum, by frozen waves, found no imaginary mode at its own wavevectors."]}, "run_times": {"this_property": ["Drawing of randomly displaced supercells: 4 s on 4 vCPUs (AMD EPYC).", "r²SCAN single point, 74 runs: from 12 s (108 atoms, 4 k-points) to 2.3 min (180 atoms, 4 k-points) on 16 vCPUs, summing to 54 min.", "r²SCAN DFPT permittivity and Born charges with their ground state (36 atoms, 24 k-points, 75-point k-mesh for the density and further k-points of its own for the field's response): 5.7 min on 16 vCPUs (Intel Xeon).", "phono3py and FourPhonon, phonon Boltzmann transport with three-phonon scattering and randomly sampled four-phonon processes, after a fit of force constants to given forces (36 atoms, 147 three-phonon q-points): 13 min on 16 vCPUs (AMD EPYC).", "Together these used 19 vCPU-hours."]}}